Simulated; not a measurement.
{"formula": "Cs2Sn(IO3)6", "space_group": "R-3", "property": "lattice thermal conductivity", "of": {"temperature_K": 300}, "method": {"name": "the phonons' Boltzmann equation with three-phonon, four-phonon and isotope scattering, and wave-like tunnelling between branches, on forces from r²SCAN", "program": "The DFT code, phono3py 4.13 and FourPhonon 1.3, with our own scripts for the force constants", "known_error": "In our test of r²SCAN near 300 K on 44 crystals that are bonded in three dimensions, it lay typically 13% above single crystals' measured values and 50% above polycrystals', and one in ten was off by a factor of 2."}, "notes": ["The crystal is taken as perfectly ordered, and any mixing of its elements on one kind of site, as in a solid solution, would usually lower the conductivity, and greatly if their masses differ widely.", "The conductivity is a mean over directions, for the perfect lattice as it is at 0 K, whether or not that survives to this temperature.", "The force constants were fitted to the forces in 52 randomly displaced supercells, with Born charges found by perturbation theory with r²SCAN.", "The strongest bonds set the cubic forces' share, which says little of a loosely held atom.", "The carriers' medians are weighted by the heat that each mode carries, and that of the free path needn't be the product of the other two. These medians follow whichever modes still carry the heat, so more scattering can raise them.", "Branches are counted from the lowest at each wavevector.", "The phonons' mesh has 375 wavevectors, and a listed mode's share of the heat is that of all its equivalent wavevectors together. The modes nearest Γ also stand for the longer waves that the mesh misses, so their shares, and those of the lowest frequencies, depend on the mesh.", "Tunnelling between branches is in the conductivity, and is left out of the shares of the heat and of the medians.", "An element's sites are numbered in the order in which the structure lists them.", "Wavevectors q are in the reciprocal axes of the conventional cell.", "The values leave out spin–orbit coupling.", "The remaining notes are on the crystal's structure and ground state.", "The gap in r²SCAN is typically 20 to 30% too narrow, by our tests."], "values": {"conductivity_W_per_m_K": 1.0, "conductivity_by_axis_W_per_m_K": {"a": 0.99, "b": 0.99, "c": 1.1}, "isotopically_pure_conductivity_W_per_m_K": 1.0, "conductivity_in_100_nm_grains_W_per_m_K": 0.88, "conductivity_by_axis_within_one_100_nm_grain_W_per_m_K": {"a": 0.85, "b": 0.85, "c": 0.95}, "frequency_below_which_heat_is_carried_in_100_nm_grains_cm-1": {"50%": 34, "90%": 160}, "percent_of_heat_by_the_lowest_three_branches_in_100_nm_grains": 66, "lattice_thermal_diffusivity_mm2_per_s": 0.55, "isochoric_heat_capacity_MJ_per_m3_K": 1.87, "heat_carriers": {"median_free_path_nm": 16, "median_speed_km_per_s": 1.8, "median_lifetime_ps": 9.2, "percent_of_heat_capacity_that_carries_half_the_heat": 0.6}, "frequency_below_which_heat_is_carried_cm-1": {"50%": 28, "90%": 132}, "percent_of_heat_by_frequency_cm-1": {"0 to 50": 74, "50 to 100": 14, "100 to 150": 4, "150 to 200": 3, "200 to 250": 1, "250 to 300": 0, "over 300": 5}, "percent_of_heat_by_branch": {"1": 25, "2": 26, "3": 21, "4": 2, "5": 1, "6": 1, "7 to 81": 24}, "modes_that_carry_the_most_heat": [{"branch": 3, "at": "q = (1/5, 0, 0)", "equivalent_wavevectors": 6, "frequency_cm-1": 22, "speed_km_per_s": 3.2, "lifetime_ps": 17, "percent_of_heat": 6.2}, {"branch": 2, "at": "q = (1/5, 0, 0)", "equivalent_wavevectors": 6, "frequency_cm-1": 13, "speed_km_per_s": 2.1, "lifetime_ps": 29, "percent_of_heat": 4.3}, {"branch": 1, "at": "q = (1/5, 0, 0)", "equivalent_wavevectors": 6, "frequency_cm-1": 12, "speed_km_per_s": 1.8, "lifetime_ps": 34, "percent_of_heat": 3.9}, {"branch": 3, "at": "q = (0, 1/5, 1/5)", "equivalent_wavevectors": 6, "frequency_cm-1": 28, "speed_km_per_s": 3.1, "lifetime_ps": 11, "percent_of_heat": 3.1}, {"branch": 2, "at": "q = (0, 1/5, 1/5)", "equivalent_wavevectors": 6, "frequency_cm-1": 18, "speed_km_per_s": 2.1, "lifetime_ps": 22, "percent_of_heat": 3.0}, {"branch": 3, "at": "q = (1/5, 0, 1/5)", "equivalent_wavevectors": 6, "frequency_cm-1": 27, "speed_km_per_s": 2.9, "lifetime_ps": 11, "percent_of_heat": 2.8}, {"branch": 1, "at": "q = (1/5, 0, 1/5)", "equivalent_wavevectors": 6, "frequency_cm-1": 18, "speed_km_per_s": 2.1, "lifetime_ps": 21, "percent_of_heat": 2.8}, {"branch": 2, "at": "q = (1/5, 0, 1/5)", "equivalent_wavevectors": 6, "frequency_cm-1": 19, "speed_km_per_s": 2.1, "lifetime_ps": 20, "percent_of_heat": 2.5}], "heat_capacity_weighted_anharmonic_linewidth_percent_of_frequency": 3.3, "cubic_forces_at_classical_thermal_displacements_percent_of_harmonic": 17, "four_phonon_percent_of_heat_carrying_phonons_scattering": 13, "tunnelling_percent_of_conductivity": 28}, "structure": {"cell": {"a": 11.768, "c": 11.804}, "sites": [["Cs", "6c", 0, 0, 0.3385], ["Sn", "3a", 0, 0, 0], ["I", "18f", 0.0227, 0.4065, 0.7766], ["O", "18f", 0.0348, 0.5738, 0.3598], ["O", "18f", 0.0557, 0.1544, 0.1094], ["O", "18f", 0.0594, 0.5375, 0.13]], "relaxed_in": "r²SCAN", "starting_structure": "a calculated one from the Materials Cloud three-dimensional crystals database, as copied in the data set Massive Atomic Diversity"}, "ground_state": {"method": "r²SCAN", "program": "dft", "energy_above_hull_meV_per_atom": 0, "magnetic_order": "none"}, "notes_on_the_results": {"notes": ["The conductivity would be 12% higher without four-phonon scattering, and unchanged in the relaxation-time approximation.", "Our own correction for the longest sound waves, which phono3py's mesh samples poorly, gives 11% of the conductivity.", "The grains' walls are taken to scatter every phonon. The conductivity in grains includes 0.29 W/(m K) of tunnelling, which was calculated again with the walls' scattering added to the modes' widths. The values by axis within one grain include tunnelling.", "Tunnelling isn't calculated again for the mean values without four-phonon scattering and with one isotope of each element, but is held at 0.29 W/(m K).", "By the fitted force constants, the lowest optical mode at Γ is 47 cm⁻¹, moving the atoms mostly perpendicular to c, with 65% of its kinetic energy on I and 34% on O (25% on O2); and the lowest mode of the waves that double the cell, at q = (1/2, 0, 1/2), is 35 cm⁻¹, with 53% of its kinetic energy on I, 32% on O (12% on O2 and 11% on O3) and 14% on Cs. Under 40 cm⁻¹ the fit can be off by tens of cm⁻¹, and can hide a weak instability. A mode can be low because its atoms are heavy, so these shares needn't show which atom is held most loosely.", "A separate calculation of its harmonic spectrum, by frozen waves, found no imaginary mode at its own wavevectors."]}, "run_times": {"this_property": ["Drawing of randomly displaced supercells: 3 s on 4 vCPUs (Intel Xeon).", "r²SCAN single point, 50 runs: from 7 s (81 atoms, 4 k-points) to 46 s (135 atoms, 4 k-points) on 16 vCPUs, summing to 15 min.", "r²SCAN single point, 6 runs: from 16 s (108 atoms, 1 k-point) to 18 s (81 atoms, 2 k-points) on 4 vCPUs (AMD EPYC), summing to 1.7 min.", "r²SCAN DFPT permittivity and Born charges with their ground state (27 atoms, 3×3×3 k-mesh, further k-points of its own for the field's response): 16 s on 16 vCPUs (Intel Xeon).", "phono3py and FourPhonon, phonon Boltzmann transport with three-phonon scattering and randomly sampled four-phonon processes, after a fit of force constants to given forces (27 atoms, 375 three-phonon q-points): 8.7 min on 16 vCPUs (AMD EPYC).", "Together these used 6.5 vCPU-hours."]}}